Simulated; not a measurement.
{"formula": "Al2GeO5", "space_group": "Pnnm", "property": "surface energy and band edges", "of": {"face": "(1 1 0)", "termination": "2 O, with half a plane of Al2Ge2O2 at 0.85 Å and O at 1.94 Å beneath it as cut"}, "method": {"name": "r²SCAN on a slab, with HSE06 for the band edges that are marked so", "program": "dft", "known_error": "In our tests on ten faces, ionisation energies were on average 0.4 eV off in HSE06 and 0.8 in r²SCAN, and up to 1.1 and 1.7 too low (MgO), and seven faces' affinities 0.3 and 0.4 eV off on average, and up to 0.9 and 1.2; the surface energy is untested."}, "notes": ["The band edges are the crystal's own, and leave out the face's states in the gap.", "The cut isn't flat, but goes round some atoms.", "The cut breaks 12.5 Al–O (1.82 to 2.06 Å) bonds per nm², for the two new faces together.", "The slab is bare and stoichiometric. A learned potential (PET-OMat) chose its cut and starting positions, from which r²SCAN relaxed it, with its middle held. A reconstruction may have been missed.", "The remaining notes are on the crystal's structure and ground state.", "The gap in r²SCAN is typically 20 to 30% too narrow, by our tests."], "caution": "The crystal's structure or ground state is in some doubt; see the notes after the results.", "values": {"surface_energy_J_per_m2": 0.81, "ionisation_energy_eV": 9.53, "electron_affinity_eV": 5.01, "ionisation_energy_hse06_eV": 10.41, "electron_affinity_hse06_eV": 4.71, "gap_at_face_eV": 2.82, "filled_surface_states_above_valence_top_eV": 1.7, "tensile_surface_stress_averaged_over_directions_N_per_m": 1.5, "outer_atoms_move_out_from_slab_middle_A": {"O": -0.12}}, "structure": {"cell": {"a": 7.933, "b": 8.049, "c": 5.664}, "sites": [["Al", "4e", 0, 0, 0.2431], ["Al", "4g", 0.1287, 0.3621, 0], ["Ge", "4g", 0.2461, 0.7531, 0], ["O", "4g", 0.0717, 0.1387, 0], ["O", "4g", 0.0973, 0.5969, 0], ["O", "4g", 0.4328, 0.6359, 0], ["O", "8h", 0.2281, 0.8775, 0.2511]], "relaxed_in": "r²SCAN", "starting_structure": "a calculated one from the Alexandria database", "slab": {"atoms": 96, "thickness_A": 17.0, "surface_cell": {"a": 5.66, "b": 11.3, "gamma": 90.0}}}, "ground_state": {"method": "r²SCAN", "program": "dft", "energy_above_hull_meV_per_atom": 22, "magnetic_order": "none"}, "notes_on_the_results": {"notes": ["The remaining notes are on the crystal's structure and ground state.", "The crystal lies 22 meV per atom above another structure of this formula, one built by analogy with a form of Al₂SiO₅, in space group P-1."]}, "run_times": {"this_property": ["The learned potential PET-OMat, first guess at the structure, which DFT may not use (32 atoms): 11 s on 4 vCPUs (AMD EPYC).", "The learned potential PET-OMat, screening and relaxations of candidate slabs, 3 runs (at most 128 atoms): from 2.4 min (1 face) to 14 min (12 faces) on 16 vCPUs (AMD EPYC), summing to 20 min.", "r²SCAN relaxation in a fixed cell, 6 runs (cell with vacuum): from 26 s (64 atoms, 6 k-points, 5 steps) to 2.2 min (192 atoms, 4 k-points, 6 steps) on 16 vCPUs (AMD EPYC), summing to 6.0 min.", "r²SCAN single point, 9 runs (cell with vacuum): from 17 s (64 atoms, 6 k-points) to 97 s (192 atoms, 6 k-points) on 16 vCPUs (AMD EPYC), summing to 6.0 min.", "r²SCAN single point, 3 runs (32 atoms): from 17 s (40 k-points) to 28 s (48 k-points) on 4 vCPUs (AMD EPYC), summing to 66 s.", "r²SCAN single point with band energies, 3 runs (cell with vacuum): from 63 s (96 atoms, 8 k-points, bands at 18 k-points) to 3.9 min (192 atoms, 6 k-points, bands at 14 k-points) on 16 vCPUs (AMD EPYC), summing to 6.2 min.", "r²SCAN single point with band energies, 2 runs (32 atoms, bands at 1 k-point): 12 s (16 k-points) and 14 s (36 k-points) on 4 vCPUs (AMD EPYC).", "HSE06 single point (32 atoms, 16 k-points): 16 s on 16 vCPUs (AMD EPYC).", "HSE06 single point (64 atoms, 6 k-points, cell with vacuum): 29 min on 16 vCPUs (AMD EPYC).", "HSE06 single point, 2 runs (cell with vacuum): 26 min (96 atoms, 4 k-points) and 55 min (128 atoms, 2 k-points) on 32 vCPUs (AMD EPYC).", "Together these used 61 vCPU-hours.", "These runs were for 3 cuts of its faces together."]}}